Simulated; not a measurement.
{"formula": "MoRu3", "space_group": "P-6m2", "property": "lattice thermal conductivity", "of": {"temperature_K": 300}, "method": {"name": "the phonons' Boltzmann equation with three-phonon, four-phonon and isotope scattering but none by electrons, and wave-like tunnelling between branches, on forces from r²SCAN", "program": "The DFT code, phono3py 4.13 and FourPhonon 1.3, with our own scripts for the force constants", "known_error": "In our test on six metals, against the lattice's part in published calculations that have the electrons' scattering, three came within 15% and three were about 2 to 4 times too high, and four carbides and nitrides that we checked for their high values were 4 to 9 times too high."}, "notes": ["The conductivity is the ordered model's. Scattering by disorder is left out, so the disordered alloy's may be several times lower, above all where it mixes unlike masses.", "The conductivity is a mean over directions, for the perfect lattice as it is at 0 K, whether or not that survives to this temperature.", "The force constants were fitted to the forces in 108 randomly displaced supercells, without the long-range forces of Born charges, which need a gap.", "In r²SCAN the crystal has no gap, or one of under 0.1 eV. Heat that electrons carry, which is most of a good metal's, is left out, and so is their scattering of phonons. In our test, InAs, InSb and black phosphorus, whose calculated gaps are under 0.1 eV, came within 13% of their measured conductivities. Cu, TiC and θ-TaN came within 15% of the lattice's part in published calculations that have that scattering, but W was 4 times as high. Al was about 2 to 3.5 times as high as published even without it. TiN, HfN, TaC and NbC, which were checked for their high values, were 4 to 9 times as high as published lattice parts.", "The strongest bonds set the cubic forces' share, which says little of a loosely held atom.", "The carriers' medians are weighted by the heat that each mode carries, and that of the free path needn't be the product of the other two. These medians follow whichever modes still carry the heat, so more scattering can raise them.", "Branches are counted from the lowest at each wavevector.", "The phonons' mesh has 3,703 wavevectors, and a listed mode's share of the heat is that of all its equivalent wavevectors together. The modes nearest Γ also stand for the longer waves that the mesh misses, so their shares, and those of the lowest frequencies, depend on the mesh.", "The grains' walls are taken to scatter every phonon.", "The heat capacity and the diffusivity too are the vibrations' alone.", "The supercells' electrons are smeared by 0.2 eV, which weakens any anomaly that comes from the Fermi surface.", "Wavevectors q are in the reciprocal axes of the conventional cell."], "caution": "The crystal's structure or ground state is in some doubt; see the notes after the results.", "values": {"conductivity_W_per_m_K": 22, "conductivity_by_axis_W_per_m_K": {"a": 25, "b": 25, "c": 17}, "isotopically_pure_conductivity_W_per_m_K": 31, "conductivity_in_100_nm_grains_W_per_m_K": 16, "lattice_thermal_diffusivity_mm2_per_s": 8.1, "isochoric_heat_capacity_MJ_per_m3_K": 2.77, "heat_carriers": {"median_free_path_nm": 26, "median_speed_km_per_s": 2.1, "median_lifetime_ps": 12, "percent_of_heat_capacity_that_carries_half_the_heat": 9.1}, "frequency_below_which_heat_is_carried_cm-1": {"50%": 140, "90%": 192}, "percent_of_heat_by_frequency_cm-1": {"0 to 25": 2, "25 to 50": 7, "50 to 75": 6, "75 to 100": 7, "100 to 125": 14, "125 to 150": 22, "150 to 175": 20, "175 to 200": 14, "200 to 225": 5, "over 225": 2}, "percent_of_heat_by_branch": {"1": 10, "2": 13, "3": 16, "4": 13, "5": 12, "6": 11, "7 to 12": 25}, "modes_that_carry_the_most_heat": [{"branch": 3, "at": "q = (1/23, 0, 1/7)", "equivalent_wavevectors": 12, "frequency_cm-1": 53, "speed_km_per_s": 6.3, "lifetime_ps": 34, "percent_of_heat": 2.3}, {"branch": 3, "at": "q = (1/23, 0, 0)", "equivalent_wavevectors": 6, "frequency_cm-1": 41, "speed_km_per_s": 6.5, "lifetime_ps": 43, "percent_of_heat": 1.8}, {"branch": 6, "at": "q = (3/23, 1/23, 1/7)", "equivalent_wavevectors": 24, "frequency_cm-1": 138, "speed_km_per_s": 4.7, "lifetime_ps": 19, "percent_of_heat": 1.0}, {"branch": 2, "at": "q = (1/23, 0, 0)", "equivalent_wavevectors": 6, "frequency_cm-1": 23, "speed_km_per_s": 3.6, "lifetime_ps": 70, "percent_of_heat": 1.0}, {"branch": 2, "at": "q = (1/23, 0, 1/7)", "equivalent_wavevectors": 12, "frequency_cm-1": 32, "speed_km_per_s": 3.7, "lifetime_ps": 40, "percent_of_heat": 0.9}, {"branch": 5, "at": "q = (2/23, 1/23, 2/7)", "equivalent_wavevectors": 24, "frequency_cm-1": 122, "speed_km_per_s": 5.0, "lifetime_ps": 15, "percent_of_heat": 0.9}, {"branch": 3, "at": "q = (1/23, 1/23, 1/7)", "equivalent_wavevectors": 12, "frequency_cm-1": 77, "speed_km_per_s": 6.1, "lifetime_ps": 16, "percent_of_heat": 0.8}, {"branch": 6, "at": "q = (3/23, 1/23, 2/7)", "equivalent_wavevectors": 24, "frequency_cm-1": 146, "speed_km_per_s": 4.3, "lifetime_ps": 16, "percent_of_heat": 0.7}], "heat_capacity_weighted_anharmonic_linewidth_percent_of_frequency": 0.34, "cubic_forces_at_classical_thermal_displacements_percent_of_harmonic": 14, "four_phonon_percent_of_heat_carrying_phonons_scattering": 10, "tunnelling_percent_of_conductivity": 0}, "structure": {"cell": {"a": 2.729, "c": 8.698}, "sites": [["Mo", "1a", 0, 0, 0], ["Ru", "1b", 0, 0, 0.5], ["Ru", "2h", "1/3", "2/3", 0.2559]], "relaxed_in": "r²SCAN", "starting_structure": "an ordered model of a disordered alloy, made by putting other elements into a structure from the Materials Project or the Crystallography Open Database and relaxing it with the learned potential PET-OMat"}, "ground_state": {"method": "r²SCAN", "program": "dft", "energy_above_hull_meV_per_atom": 108, "magnetic_order": "none"}, "notes_on_the_results": {"notes": ["The conductivity would be 13% higher without four-phonon scattering, and 9% lower in the relaxation-time approximation.", "Our own correction for the longest sound waves, which phono3py's mesh samples poorly, gives 4% of the conductivity.", "A separate calculation of its harmonic spectrum, by frozen waves, found no imaginary mode at its own wavevectors.", "The remaining notes are on the crystal's structure and ground state.", "The crystal lies 108 meV per atom above another structure of this formula, one from the Materials Project in space group P6_3/mmc."]}, "run_times": {"this_property": ["Drawing of randomly displaced supercells: 1 s on 4 vCPUs (AMD EPYC).", "r²SCAN single point, 102 runs: from 10 s (16 atoms, 90 k-points) to 69 s (32 atoms, 128 k-points) on 16 vCPUs, summing to 38 min.", "r²SCAN single point, 10 runs: from 30 s (16 atoms, 81 k-points) to 47 s (20 atoms, 54 k-points) on 4 vCPUs (AMD EPYC), summing to 6.7 min.", "phono3py and FourPhonon, phonon Boltzmann transport with three-phonon scattering and randomly sampled four-phonon processes, after a fit of force constants to given forces (4 atoms, 3,703 three-phonon q-points): 3.5 min on 16 vCPUs (Intel Xeon).", "Together these used 12 vCPU-hours."]}}